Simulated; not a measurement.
{"material": "amorphous SiO₂/largely crystalline HfO₂ with an oxide layer of 75% V and 25% Ge", "family": "dipole layers between amorphous silica and largely crystalline hafnia", "design": {"dopant": "Ge", "codopant": "V", "share": 75}, "added_cations_1e14_per_cm2": {"Ge": 1.81, "V": 5.44}, "method": "Learned potentials made this structure. NEP89 quenched the two films, and PET-MAD relaxed them, and then, with every mass set to 25 u, melted the middle of the stack at 5000 K, held it at 3200 K for 4.5 ps, cooled it to 1400 K in 9 ps and then to 100 K, and relaxed it. r²SCAN at 500 eV (PAW, Γ point, dipole correction) then relaxed it for up to 12 steps, towards 0.12 eV/Å. Atoms tagged 0 stayed where the potentials put them, and those tagged 2 moved as one body. The undoped stacks' and crystalline oxides' values were calculated beforehand in the DFT code, with the same PAW files. A threshold shift is the vacuum step of a blank, which is the same stack with a layer of HfO₂, less this stack's.", "check_against_measurements": "This method missed its check: for six elements, differences between mean shifts were 0.32 V off, where 0.25 was allowed and predicting no change gives 0.44. That supports a large change's direction, and not its size. The other quantities are unchecked. No measured shift was compared for Ge. No measured shift was compared for V.", "limits": "There is no silicon channel, gate metal or fixed charge, and the layer was put at the interface by hand. The potentials have no explicit long-range electrostatics. PET-MAD's energies favour large dipoles more than r²SCAN's do, so it probably exaggerates differences between layers. The slab's free faces can set its gap. The melt's height is fixed by an assumed volume for each oxide, which the added thickness mostly repeats.", "note": "This is one small glass. Its step scatters from glass to glass by 0.6 to 1.2 V, depending on the layer, so only the mean of many is a prediction. A state's shares are as the DFT code divides it among the atoms, and another division would give other shares.", "zero_of_the_shifts": "The blank only adds HfO₂ to HfO₂, which should shift nothing, yet its vacuum step lies 0.26 ± 0.05 V from that of the stack with no layer, for an unknown cause. So the zero of these shifts is unsure by about that much, and those from the blank were mostly more negative than the measured ones.", "threshold_shift_of_all_cells_V": {"mean": -0.283, "standard_error": 0.065, "cells": 126, "mean_from_the_stack_with_no_layer": -0.012}, "r2SCAN": {"vacuum_step_hafnia_less_silica_eV": -1.003, "slab_gap_eV": 1.685, "highest_filled_state_shares": {"O": 0.94, "Si": 0.0, "Hf": 0.05, "Ge": 0.0, "V": 0.0}, "lowest_empty_state_shares": {"O": 0.26, "Si": 0.0, "Hf": 0.02, "Ge": 0.0, "V": 0.72}, "threshold_shift_V": -0.622, "largest_force_left_eV_per_angstrom": 0.476, "dopants": {"Ge": {"effective_coordination_number": 4.45, "oxygen_bond_angstrom": 1.802, "share_of_its_oxygens_on_Si": 0.22, "share_of_its_oxygens_on_Hf": 0.67}, "V": {"effective_coordination_number": 3.68, "oxygen_bond_angstrom": 1.718, "share_of_its_oxygens_on_Si": 0.14, "share_of_its_oxygens_on_Hf": 0.64}}, "Si_O_Si_bridges": 45, "oxygens_on_one_Si": 6, "O_O_bonds": 0}, "structure_from_the_learned_potentials": {"cell_angstrom": [10.5, 10.5, 30.0], "elements": "O Si O O O O O O O O O O O Si Si Si O O Si Si O O O O Si Si O Si Si O Si O Si O O O O Si O Si Si O O O Si O O O O O Si O O O O O O O Si O Si O Si O O Si Si Si Si O O O O Hf O O O Hf O O O Hf O O Hf O O Hf Hf O O Hf O O O O Hf O O O O Hf Hf O Hf O Hf Hf O Hf O O O Hf O O Hf O O Hf O O O Hf Hf O Hf O O O O Hf Hf O O Hf O O O O O Hf O O Ge O O O O O O V O O V O O O O O O O V V O O V V O Ge O", "tags": "100110001110111100110010000011100110110001111101011010011110000111001100121121222111221122211111122121222221211212221121221121112212211221112221111111111111111111111111111", "positions_angstrom": [[8.906, 0.667, 10.12], [8.002, 7.991, 6.131], [7.133, 3.147, 7.502], [7.901, 6.608, 9.58], [3.629, 6.201, 10.945], [8.863, 3.274, 5.594], [6.727, 7.056, 5.745], [1.797, 2.548, 8.581], [10.405, 6.807, 13.054], [5.083, 6.279, 13.034], [1.106, 6.188, 10.697], [3.029, 1.208, 6.667], [0.148, 10.039, 11.745], [6.49, 10.487, 13.33], [10.252, 2.82, 12.017], [3.612, 6.653, 12.504], [7.755, 9.486, 5.47], [6.931, 1.698, 5.246], [6.192, 5.277, 12.356], [3.793, 9.735, 12.283], [6.109, 5.636, 7.878], [7.339, 0.576, 7.606], [0.308, 2.561, 10.544], [2.779, 5.827, 8.483], [5.842, 5.8, 6.29], [6.678, 1.872, 8.373], [9.803, 2.257, 8.05], [6.895, 0.259, 6.047], [4.21, 8.768, 9.483], [3.332, 8.236, 12.733], [0.893, 5.763, 12.266], [10.271, 7.116, 8.262], [10.006, 3.238, 6.732], [2.575, 0.286, 12.308], [5.809, 3.818, 12.992], [5.298, 10.439, 6.049], [7.668, 5.788, 12.857], [7.848, 1.423, 11.049], [10.113, 4.796, 7.178], [2.876, 5.554, 6.883], [8.895, 7.682, 8.921], [6.9, 2.129, 9.95], [8.063, 4.353, 17.35], [4.465, 9.647, 10.816], [10.084, 10.086, 10.264], [0.509, 1.819, 13.039], [8.03, 8.326, 7.716], [6.104, 5.329, 10.718], [1.516, 6.285, 6.298], [7.047, 9.233, 14.164], [1.051, 0.297, 12.841], [4.183, 9.732, 8.215], [7.1, 0.234, 11.852], [0.881, 2.665, 6.082], [4.234, 6.1, 6.16], [9.43, 8.659, 10.044], [4.893, 10.341, 13.287], [2.698, 8.144, 9.586], [2.472, 6.565, 9.872], [3.01, 3.944, 6.69], [10.464, 6.344, 6.839], [6.355, 4.455, 5.475], [4.367, 0.51, 7.253], [8.639, 2.516, 11.98], [0.655, 0.23, 9.221], [6.317, 6.279, 9.383], [2.219, 2.569, 7.001], [7.271, 3.165, 5.89], [0.458, 1.857, 9.116], [5.381, 7.627, 9.394], [9.401, 7.14, 5.832], [5.075, 1.674, 8.155], [3.932, 8.131, 17.959], [9.144, 10.184, 24.327], [7.472, 7.377, 21.125], [7.387, 10.031, 20.885], [5.644, 8.721, 22.933], [9.109, 5.917, 20.696], [2.144, 0.944, 22.747], [2.145, 3.469, 22.935], [7.395, 0.978, 24.702], [7.354, 8.55, 19.351], [3.85, 7.283, 21.097], [3.828, 4.781, 20.979], [7.393, 7.602, 23.223], [3.892, 6.228, 24.694], [2.646, 5.652, 16.528], [3.807, 3.377, 19.583], [2.144, 10.186, 24.328], [3.895, 9.036, 24.754], [9.142, 0.938, 22.744], [5.534, 0.579, 20.587], [5.474, 4.521, 19.093], [0.546, 7.399, 21.143], [1.477, 7.002, 18.886], [3.794, 0.197, 17.054], [7.212, 3.556, 19.332], [3.894, 0.978, 24.698], [2.144, 8.719, 22.936], [6.039, 7.168, 19.072], [5.645, 6.195, 22.742], [2.24, 6.058, 20.651], [3.894, 2.353, 23.227], [9.144, 3.464, 22.938], [5.644, 4.938, 24.323], [7.391, 3.788, 24.753], [3.893, 7.605, 23.225], [0.516, 3.407, 19.482], [7.393, 9.036, 24.75], [0.322, 8.479, 15.32], [3.811, 10.131, 20.59], [0.395, 3.785, 24.753], [0.495, 4.89, 20.896], [5.645, 10.187, 24.327], [9.146, 8.715, 22.935], [0.391, 6.226, 24.703], [9.067, 0.706, 20.609], [2.166, 2.045, 19.244], [9.148, 6.188, 22.742], [2.086, 0.556, 20.598], [2.138, 6.193, 22.744], [3.895, 3.788, 24.753], [0.295, 2.055, 21.093], [5.597, 0.922, 17.318], [0.394, 7.599, 23.228], [9.624, 4.943, 14.932], [5.552, 6.084, 20.599], [7.54, 3.699, 15.048], [0.395, 9.035, 24.754], [7.394, 6.229, 24.694], [7.426, 2.123, 20.833], [2.144, 4.937, 24.326], [7.393, 2.351, 23.228], [0.172, 9.937, 20.706], [0.25, 4.197, 17.362], [0.394, 2.35, 23.227], [5.644, 3.47, 22.932], [5.274, 2.006, 19.006], [3.945, 2.101, 21.15], [8.746, 10.123, 18.688], [5.647, 0.944, 22.746], [9.144, 4.936, 24.327], [0.392, 0.976, 24.698], [9.135, 4.224, 19.504], [0.419, 8.399, 19.651], [9.438, 2.156, 16.205], [0.118, 4.348, 12.38], [1.644, 9.586, 18.909], [2.309, 5.848, 13.08], [0.883, 9.919, 14.142], [0.309, 6.783, 16.522], [9.251, 3.904, 16.319], [6.914, 1.38, 14.034], [7.503, 1.901, 17.968], [6.259, 2.906, 14.503], [7.25, 0.158, 16.334], [5.308, 2.474, 15.868], [7.283, 4.916, 20.863], [9.54, 9.714, 16.248], [9.86, 1.719, 18.764], [2.049, 8.699, 16.219], [9.318, 7.588, 19.29], [1.352, 5.781, 17.41], [8.866, 0.968, 17.526], [5.99, 10.065, 18.792], [8.887, 7.678, 14.864], [7.869, 9.096, 15.794], [2.923, 9.264, 17.579], [7.303, 8.176, 16.995], [8.965, 6.209, 13.917], [2.202, 4.605, 18.998]]}, "structure_after_r2SCAN": {"cell_angstrom": [10.5, 10.5, 30.0], "elements": "O Si O O O O O O O O O O O Si Si Si O O Si Si O O O O Si Si O Si Si O Si O Si O O O O Si O Si Si O O O Si O O O O O Si O O O O O O O Si O Si O Si O O Si Si Si Si O O O O Hf O O O Hf O O O Hf O O Hf O O Hf Hf O O Hf O O O O Hf O O O O Hf Hf O Hf O Hf Hf O Hf O O O Hf O O Hf O O Hf O O O Hf Hf O Hf O O O O Hf Hf O O Hf O O O O O Hf O O Ge O O O O O O V O O V O O O O O O O V V O O V V O Ge O", "tags": "100110001110111100110010000011100110110001111101011010011110000111001100121121222111221122211111122121222221211212221121221121112212211221112221111111111111111111111111111", "positions_angstrom": [[8.721, 0.615, 10.238], [8.002, 7.991, 6.131], [7.133, 3.147, 7.502], [7.906, 6.594, 9.553], [3.518, 6.232, 10.971], [8.863, 3.274, 5.594], [6.727, 7.056, 5.745], [1.797, 2.548, 8.581], [10.165, 7.036, 12.716], [4.854, 6.624, 13.088], [1.011, 6.178, 10.612], [3.029, 1.208, 6.667], [-0.042, 10.103, 11.896], [6.184, 10.787, 13.496], [10.153, 2.937, 12.018], [3.373, 6.789, 12.49], [7.755, 9.486, 5.47], [6.931, 1.698, 5.246], [6.142, 5.792, 12.531], [3.634, 9.795, 12.179], [6.109, 5.636, 7.878], [7.339, 0.576, 7.606], [0.183, 2.707, 10.521], [2.779, 5.827, 8.483], [5.842, 5.8, 6.29], [6.678, 1.872, 8.373], [9.803, 2.257, 8.05], [6.895, 0.259, 6.047], [4.174, 8.757, 9.463], [2.98, 8.361, 12.577], [0.686, 5.889, 12.198], [10.271, 7.116, 8.262], [10.006, 3.238, 6.732], [2.47, 0.408, 12.027], [5.974, 4.371, 13.304], [5.298, 10.439, 6.049], [7.449, 6.569, 13.127], [7.73, 1.503, 11.124], [10.113, 4.796, 7.178], [2.876, 5.554, 6.883], [8.895, 7.682, 8.921], [6.848, 2.179, 9.951], [8.118, 5.017, 17.345], [4.454, 9.62, 10.8], [9.968, 10.121, 10.378], [0.472, 1.943, 13.0], [8.03, 8.326, 7.716], [6.108, 5.614, 10.894], [1.516, 6.285, 6.298], [6.896, 9.748, 14.503], [1.033, 0.429, 12.788], [4.183, 9.732, 8.215], [6.913, 0.481, 12.067], [0.881, 2.665, 6.082], [4.234, 6.1, 6.16], [9.43, 8.666, 10.043], [4.67, 10.282, 13.305], [2.657, 8.148, 9.542], [2.403, 6.572, 9.85], [3.01, 3.944, 6.69], [10.464, 6.344, 6.839], [6.355, 4.455, 5.475], [4.367, 0.51, 7.253], [8.552, 2.596, 12.015], [0.565, 0.305, 9.388], [6.308, 6.321, 9.398], [2.219, 2.569, 7.001], [7.271, 3.165, 5.89], [0.438, 1.919, 9.154], [5.353, 7.639, 9.332], [9.401, 7.14, 5.832], [5.075, 1.674, 8.155], [4.039, 8.987, 18.077], [9.214, 11.001, 24.59], [7.546, 8.175, 21.377], [7.467, 10.836, 21.152], [5.714, 9.538, 23.197], [9.171, 6.723, 20.948], [2.214, 1.761, 23.01], [2.215, 4.286, 23.199], [7.465, 1.795, 24.966], [7.445, 9.367, 19.609], [3.91, 8.088, 21.34], [3.886, 5.589, 21.217], [7.463, 8.419, 23.487], [3.963, 7.046, 24.958], [2.778, 6.468, 16.826], [3.88, 4.194, 19.832], [2.215, 11.003, 24.592], [3.965, 9.854, 25.018], [9.212, 1.755, 23.007], [5.636, 1.407, 20.853], [5.565, 5.345, 19.357], [0.637, 8.209, 21.411], [1.528, 7.809, 19.129], [3.875, 1.129, 17.388], [7.289, 4.349, 19.59], [3.965, 1.795, 24.962], [2.215, 9.536, 23.2], [6.088, 8.023, 19.332], [5.715, 7.012, 23.005], [2.304, 6.876, 20.91], [3.964, 3.17, 23.491], [9.214, 4.281, 23.202], [5.714, 5.755, 24.587], [7.461, 4.605, 25.017], [3.963, 8.422, 23.489], [0.561, 4.216, 19.727], [7.463, 9.853, 25.014], [0.365, 9.28, 15.692], [3.917, 10.965, 20.828], [0.466, 4.602, 25.017], [0.534, 5.69, 21.138], [5.715, 11.004, 24.59], [9.216, 9.532, 23.199], [0.462, 7.043, 24.967], [9.156, 1.497, 20.887], [2.236, 2.868, 19.519], [9.218, 7.005, 23.006], [2.183, 1.394, 20.886], [2.209, 7.01, 23.008], [3.965, 4.605, 25.016], [0.368, 2.886, 21.359], [5.725, 1.742, 17.595], [0.464, 8.416, 23.492], [9.531, 5.737, 15.078], [5.63, 6.905, 20.847], [7.982, 3.756, 15.032], [0.465, 9.852, 25.018], [7.464, 7.046, 24.958], [7.509, 2.941, 21.092], [2.214, 5.754, 24.59], [7.463, 3.168, 23.492], [0.245, 10.74, 21.014], [0.322, 4.985, 17.517], [0.465, 3.167, 23.491], [5.714, 4.288, 23.196], [5.393, 2.846, 19.274], [4.012, 2.92, 21.403], [8.895, 10.873, 18.95], [5.717, 1.762, 23.01], [9.214, 5.753, 24.59], [0.462, 1.793, 24.962], [9.185, 5.1, 19.625], [0.503, 9.218, 19.933], [9.697, 2.801, 16.543], [-0.054, 4.467, 12.414], [1.783, 10.391, 19.288], [2.078, 5.974, 13.064], [1.155, 10.129, 14.155], [0.408, 7.53, 16.72], [9.377, 4.614, 16.427], [6.231, 1.754, 14.15], [7.639, 2.655, 18.227], [6.442, 3.374, 14.705], [7.266, 0.898, 16.513], [5.616, 3.375, 16.183], [7.37, 5.707, 21.116], [9.563, 10.552, 16.42], [9.956, 2.499, 19.087], [2.006, 9.748, 16.628], [9.406, 8.395, 19.566], [1.453, 6.561, 17.668], [9.028, 1.74, 17.79], [6.106, 10.89, 19.039], [9.092, 8.479, 14.833], [7.885, 9.864, 15.995], [3.03, 10.179, 17.912], [7.472, 8.908, 17.224], [8.938, 6.968, 13.952], [2.244, 5.414, 19.234]]}, "run_times": ["melt and quench of 2 cells with the learned potential PET-MAD, 64 runs (171 atoms): 2,425 to 5,981 s each on 4 vCPUs (AMD EPYC, Intel Xeon).", "r²SCAN relaxation, 128 runs (171 atoms): 120 to 1,253 s each on 16 vCPUs (AMD EPYC, Intel Xeon).", "HSE06 single point, 4 runs (171 atoms): 640 to 1,909 s each on 16 vCPUs (AMD EPYC, Intel Xeon)."]}